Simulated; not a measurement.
{"formula": "BiMnRuO6", "space_group": "P4_2nm", "property": "Mössbauer parameters", "of": {"nucleus": "99Ru"}, "method": {"name": "r²SCAN", "program": "dft", "known_error": "In our tests its isomer shifts missed 11 measured ones by 0.06 mm/s on average, of a range of 1.9."}, "notes": ["The parameters are for atoms at rest. Velocities are for the γ ray of 89.4 keV. They are calculated without the U, on the structure and in the magnetic order that r²SCAN+U gave. The coupling is eQVzz, for the excited level's tabulated quadrupole moment Q of +231 mb (Stone, IAEA, INDC(NDS)-0833, 2021).", "The hyperfine field rests on the calculated magnetic order, leaves out its orbital and dipolar parts, which can be as large, and isn't given as a value. In our tests on two oxides, with parallel spins, it was 0.9 and 2.9 times the measured one.", "The isomer shift is against Ru metal, from the density at the nucleus by a straight line that is fitted to the measured shifts of 11 sites. Four of those are complex ions, which we calculated in salts of our own choice. We haven't compared this nucleus's calculated couplings with measured ones.", "Spin–orbit coupling is left out, which can move the gradients at and beside Bi. In our tests it moved some heavy elements' by next to nothing, and Bi's in Bi₂Se₃ by over half.", "The gradients are those of the magnetic state, whose order, uneven filling of the orbitals or slight distortion can give a site a gradient or an asymmetry that the structure's symmetry forbids.", "The gradient at Ru depends on how its open d shell is filled, which spin–orbit coupling, left out here, can change. In our tests on four salts of Fe with nearly degenerate d orbitals, the splittings were mostly 1.6 to 3 times too large.", "The remaining notes are on the crystal's structure and ground state.", "The magnetic orders were compared without spin–orbit coupling, which is strong on Ru, and can change which is lowest.", "r²SCAN+U can choose the wrong magnetic order, or give one to a crystal that really has none."], "caution": "The crystal's structure or ground state is in some doubt; see the notes after the results.", "structure": {"cell": {"a": 4.768, "c": 9.416}, "sites": [["Bi", "2a", 0, 0, 0], ["Mn", "2a", 0, 0, 0.3329], ["Ru", "2a", 0, 0, 0.6665], ["O", "4c", 0.1761, 0.1761, 0.4946], ["O", "4c", 0.1911, 0.1911, 0.813], ["O", "4c", 0.2041, 0.2041, 0.1764]], "relaxed_in": "r²SCAN+U (U = 1.7 eV on Mn)", "starting_structure": "a calculated one from the Alexandria database"}, "values": {"sites": {"Ru": {"isomer_shift_mm_per_s": -0.09, "quadrupole_coupling_mm_per_s": 0.89, "Vzz_1e21_V_per_m2": 11.4, "asymmetry": 0.43, "Vzz_axis": "at right angles to c (towards a neighbouring O)", "contact_hyperfine_field_T": null}}}, "ground_state": {"method": "r²SCAN+U", "program": "dft", "energy_above_hull_meV_per_atom": 116, "magnetic_order": "ferrimagnetic", "kind_of_order_is_decided_in_this_method": false}, "notes_on_the_results": {"notes": ["At Ru the calculation gives a contact hyperfine field of +37.7 T, counted as positive along the crystal's net spin moment.", "By Löwdin's projections, Ru's d orbitals hold 6.06 electrons, and dxy + dx²−y² − (dxz + dyz)/2 − dz² is +0.21, with z along the axis of Vzz. These counts move charge from anions to cations, so they compare only between sites with like neighbours, and to about 0.03 electron. A positive imbalance makes Vzz more positive, but uneven p orbitals, which aren't counted, often outweigh it.", "The remaining notes are on the crystal's structure and ground state.", "The crystal lies 116 meV per atom above another structure of this formula, one from our own calculations in space group P312.", "The magnetic order is undecided, since the lowest states are too close to rank with confidence.", "The gap depends on the order: in r²SCAN+U and on the same k-points, another state, with opposed spins and no net moment, has a gap of 0.22 eV.", "The electrons with a U may settle in several states, and this is the lowest that a search found in this cell.", "The crystal comes out as a metal with its U, which suits insulators: a U favours moments, and an order of charges or orbitals that would open a gap can be missed."]}, "run_times": {"this_property": ["r²SCAN single point (18 atoms, 75 k-points, spin-polarised): 44 s on 4 vCPUs (AMD EPYC).", "r²SCAN single point, 2 runs (18 atoms, 432 k-points, spin-polarised): 40 to 50 s each on 16 vCPUs (AMD EPYC).", "r²SCAN single point with electric field gradients, 2 runs (18 atoms, spin-polarised): 36 s (432 k-points) and 86 s (968 k-points) on 16 vCPUs (AMD EPYC).", "Together these used 59 vCPU-minutes."]}}